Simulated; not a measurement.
{"formula": "CrMn2SbN", "space_group": "P4/mmm", "property": "plasma frequency and Fermi velocity", "method": {"name": "r²SCAN", "program": "The DFT code and BoltzTraP2 26.3.1", "known_error": "In our tests on 28 metals, its plasma frequencies missed the measured ones by 13% in the median and were mostly too high, most of all in the magnets Fe and FeSn, at 1.7 and 2.6 times the measured."}, "notes": ["BoltzTraP2 interpolated the bands from 147 irreducible k-points. The sums over the Fermi surface are at 300 K, without spin–orbit coupling. The plasma frequency is Drude's, unscreened. All electrons are taken to have one mean free path λ, which isn't calculated. Correlations that make electrons heavier are left out.", "These are the figures of the magnetic order that is given, and can change much with that order.", "The remaining notes are on the crystal's structure and ground state.", "r²SCAN can give a metal moments that are too large, or that the real one lacks, and can choose the wrong order.", "r²SCAN's large moments on Mn made several metals' volumes over 5% too large in our tests."], "caution": "The crystal's structure or ground state is in some doubt; see the notes after the results.", "values": {"plasma_frequency_eV": 3.21, "rms_fermi_velocity_1e5_m_per_s": 4.3, "resistivity_times_mean_free_path_1e-16_ohm_m2": 21.9, "lowest_plasma_frequency_eV": 1.24, "highest_plasma_frequency_eV": 3.83, "resistivity_times_mean_free_path_along_best_axis_1e-16_ohm_m2": 15.4, "resistivity_times_mean_free_path_along_worst_axis_1e-16_ohm_m2": 140}, "structure": {"cell": {"a": 4.154, "c": 4.207}, "sites": [["Cr", "1a", 0, 0, 0], ["Mn", "2e", 0, 0.5, 0.5], ["Sb", "1c", 0.5, 0.5, 0], ["N", "1b", 0, 0, 0.5]], "relaxed_in": "r²SCAN", "starting_structure": "a calculated one from the Alexandria database"}, "ground_state": {"method": "r²SCAN", "program": "dft", "energy_above_hull_meV_per_atom": 86, "magnetic_order": "antiferromagnetic"}, "notes_on_the_results": {"notes": ["The plasma frequency is 3.83 eV in the ab plane and 1.24 along c, with a root mean square of 3.21. On their own k-mesh, these sums have 0.31 states per eV and atom at the Fermi level.", "The resistivity times λ is 15.4 × 10⁻¹⁶ Ω m² in the ab plane and 140 along c, with a harmonic mean of 21.9.", "The remaining notes are on the crystal's structure and ground state.", "In its magnetic order, a distortion shifts atoms by up to 0.09 Å, which is averaged out in the structure that is given."]}, "run_times": {"this_property": ["r²SCAN single point with band energies, 3 runs (10 atoms, 576 k-points, spin-polarised): from 13 s (bands at 60 k-points) to 45 s (bands at 320 k-points) on 16 vCPUs, summing to 78 s.", "BoltzTraP2, band interpolation and Boltzmann transport, 2 runs (10 atoms, 10 bands): 6 s (60 irreducible k-points) and 6 s (147 irreducible k-points) on 4 vCPUs (AMD EPYC).", "Together these used 22 vCPU-minutes."]}}